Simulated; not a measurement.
{"formula": "Ge2Ta2O7", "space_group": "Cmc2_1", "property": "electronic permittivity and Born charges", "method": {"name": "HSE06 perturbation theory, with the ions held, on the structure from r²SCAN", "program": "dft", "known_error": "In our tests of HSE06 on 19 crystals without moments, the electronic permittivity was typically 2% from the measured one, and at worst 35% too low."}, "notes": ["The indices and the reflectance, at normal incidence, hold well below the gap and above the vibrations, and the polarisability is by Clausius and Mossotti's relation. A single permittivity is a mean over directions, and the single index and the reflectance follow from the mean electronic permittivity. The principal indices are listed lowest first, and the birefringence is their spread.", "Tensors have x along a and y in the plane of a and b, and a Born tensor is that of the atom at its site's listed position, with a row for each direction of the field. An element's sites are numbered in the structure's order.", "The values leave out spin–orbit coupling.", "The remaining notes are on the crystal's structure and ground state.", "The gap in r²SCAN is typically 20 to 30% too narrow, by our tests."], "caution": "Some of these results are doubtful; see the notes after them.", "values": {"electronic_permittivity": 4.96, "refractive_index": 2.23, "principal_refractive_indices": [2.194, 2.241, 2.244], "birefringence": 0.05, "reflectance_below_the_gap": 0.145, "electronic_polarisability_Å3_per_formula_unit": 19.7, "electronic_permittivity_tensor": [[5.02, 0, 0], [0, 5.03, 0], [0, 0, 4.81]], "born_charges_e": [{"site": "Ge1", "mean": 3.21, "tensor": [[4.1, 0, 0], [0, 2.83, -0.45], [0, -0.29, 2.7]]}, {"site": "Ge2", "mean": 3.05, "tensor": [[3.88, 0, 0], [0, 3.07, -0.27], [0, 0.23, 2.19]]}, {"site": "Ta1", "mean": 7.16, "tensor": [[7.0, 0, 0], [0, 7.69, -0.68], [0, 0.26, 6.8]]}, {"site": "Ta2", "mean": 6.86, "tensor": [[6.32, 0, 0], [0, 7.13, -0.03], [0, -0.41, 7.14]]}, {"site": "O1", "mean": -2.88, "tensor": [[-4.69, 0, 0], [0, -1.13, 0.34], [0, 0.14, -2.81]]}, {"site": "O2", "mean": -3.08, "tensor": [[-5.44, 0, 0], [0, -2.54, 0], [0, 0.27, -1.24]]}, {"site": "O3", "mean": -2.68, "tensor": [[-1.28, 0, 0], [0, -4.43, -0.37], [0, -1.06, -2.33]]}, {"site": "O4", "mean": -2.78, "tensor": [[-3.32, 0, 0], [0, -2.0, 1.61], [0, 0.86, -3.01]]}, {"site": "O5", "mean": -2.97, "tensor": [[-1.4, 0, 0], [0, -4.05, 2.38], [0, 2.22, -3.45]]}, {"site": "O6", "mean": -3.08, "tensor": [[-3.59, 0, 0], [0, -2.91, -1.25], [0, -1.16, -2.74]]}, {"site": "O7", "mean": -2.83, "tensor": [[-1.58, 0, 0], [0, -3.66, -1.7], [0, -1.72, -3.24]]}]}, "structure": {"cell": {"a": 3.907, "b": 26.117, "c": 5.691}, "sites": [["Ge", "4a", 0, 0.0672, 0], ["Ge", "4a", 0, 0.2116, 0.3516], ["Ta", "4a", 0, 0.3374, 0.4053], ["Ta", "4a", 0, 0.4449, 0.9353], ["O", "4a", 0, 0.0577, 0.3508], ["O", "4a", 0, 0.1495, 0.9347], ["O", "4a", 0, 0.2768, 0.2201], ["O", "4a", 0, 0.2981, 0.6849], ["O", "4a", 0, 0.3863, 0.1219], ["O", "4a", 0, 0.4059, 0.603], ["O", "4a", 0, 0.494, 0.1676]], "relaxed_in": "r²SCAN", "starting_structure": "a calculated one from the Alexandria database"}, "ground_state": {"method": "r²SCAN", "program": "dft", "energy_above_hull_meV_per_atom": 160, "magnetic_order": "none"}, "notes_on_the_results": {"notes": ["The structure's stability wasn't tested in HSE06. In r²SCAN a vibration at Γ is imaginary, at 181i cm⁻¹."]}, "run_times": {"this_property": ["HSE06 single point (22 atoms, 20 k-points): 25 s on 16 vCPUs (AMD EPYC).", "HSE06 DFPT permittivity and Born charges with their ground state (22 atoms, 20 k-points, further k-points of its own for the field's response): 99 s on 16 vCPUs (AMD EPYC).", "Together these used 33 vCPU-minutes."]}}